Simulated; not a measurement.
{"formula": "La4Mn6O19", "space_group": "I23", "property": "Bader charges", "method": {"name": "r²SCAN+U (U = 1.7 eV on Mn), with Bader's analysis of the density", "program": "our DFT code", "known_error": "In our tests on over 100 crystals, our DFT code's and VASP's mean charges of an element differed by 0.01 e in the median, and by about 0.3 e at most, in perchlorates, where our DFT code's match a calculation with all the electrons."}, "notes": ["Sites are numbered by element in the order of the structure's list, and are given only where an element's atoms differ by 0.05 e or more.", "A Bader charge is not an oxidation state: in a salt it's usually smaller, and in an alloy it also counts how the atoms share the space.", "Our own script averages the atoms' charges, and gives any maximum of the density on a bond between two like atoms of a non-metal or metalloid to those atoms.", "Electrons between the atoms, as in an electride, count as an atom's unless the density has a maximum there.", "The remaining notes are on the crystal's structure and ground state.", "r²SCAN+U can choose the wrong magnetic order, or give one to a crystal that really has none."], "caution": "The crystal's structure or ground state is in some doubt; see the notes after the results.", "structure": {"cell": {"a": 8.781}, "sites": [["La", "8c", 0.1642, 0.1642, 0.1642], ["Mn", "12e", 0.3411, 0.5, 0], ["O", "2a", 0, 0, 0], ["O", "12d", 0.3555, 0, 0], ["O", "24f", 0.0357, 0.3322, 0.7125]], "relaxed_in": "r²SCAN+U (U = 1.7 eV on Mn)", "starting_structure": "a guess, made by putting other elements into another crystal's structure, and relaxing or resizing it with learned potentials"}, "values": {"mean_charges_e": {"La": 2.24, "Mn": 2.01, "O": -1.11}, "charges_of_unlike_sites_e": {"O1": -1.37, "O2": -1.07, "O3": -1.1}, "mean_basin_volumes_Å3": {"La": 17.7, "Mn": 6.5, "O": 12.0}}, "ground_state": {"method": "r²SCAN+U", "program": "our DFT code", "energy_above_hull_meV_per_atom": 0, "magnetic_order": "ferromagnetic"}, "notes_on_the_results": {"notes": ["The remaining notes are on the crystal's structure and ground state.", "The ground state's Fermi level lies about 0.1 eV below a gap of about 2.1 eV, with 2 holes between them for every 29 atoms.", "The crystal comes out as a metal with its U, which suits insulators: a U favours moments, and an order of charges or orbitals that would open a gap can be missed."]}, "run_times": {"this_property": ["Our DFT code, r²SCAN+U single point with Bader charges (29 atoms, 256 k-points, spin-polarised): 1.7 min on 16 vCPUs (Intel Xeon)."]}}